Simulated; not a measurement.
{"formula": "FeCo4", "space_group": "I4/mmm", "property": "magnetic moments under pressure", "method": {"name": "r²SCAN, from cells of slightly less and more volume with the shape and atoms relaxed, at 0 K", "program": "dft", "known_error": "In our tests of r²SCAN on three strongly magnetic metals, the net moment's fall with pressure was within 12% of the measured one in two of them, but three times too small in YFe₂, and in 29 crystals whose d ln m/d ln V was 1 or more, another meta-GGA found no magnetic order in half, and typically differed by a factor of two in the rest."}, "notes": ["The remaining notes are on the crystal's structure and ground state.", "r²SCAN puts the magnetic metals Cr, Fe and Co too low in energy beside many of their compounds, so one that has been made can seem unstable, most of all where that element is among its competing phases.", "r²SCAN can give a metal moments that are too large, or that the real one lacks, and can choose the wrong order."], "values": {"log_moment_slope_with_log_volume": 0.3, "hydrostatic_bulk_modulus_GPa": 209}, "structure": {"cell": {"a": 2.811, "c": 14.125}, "sites": [["Fe", "2a", 0, 0, 0], ["Co", "4e", 0, 0, 0.202], ["Co", "4e", 0, 0, 0.3995]], "relaxed_in": "r²SCAN", "starting_structure": "a calculated one from the Alexandria database"}, "ground_state": {"method": "r²SCAN", "program": "dft", "energy_above_hull_meV_per_atom": 4, "magnetic_order": "ferromagnetic"}, "notes_on_the_results": {"notes": ["With 2% less and more volume (steps of 0.02 in ln V), and the shape and atoms relaxed, in the same magnetic order, the pressure changes by +4.35 and −4.00 GPa, which is a bulk modulus of 209 GPa. Each 1% of volume changes a by 0.34% and c by 0.32%.", "The integral of the spin density's size, which is 2.36 μB per atom, changes by −0.64% when squeezed and by +0.55% when stretched, so d ln m/d ln V is 0.30. The net moment changes by −0.039 and +0.024 μB per formula unit."]}, "run_times": {"this_property": ["r²SCAN relaxation in a fixed cell, 7 runs (5 atoms, 1,600 k-points, spin-polarised): from 10 s (3 steps) to 16 s (4 steps) on 16 vCPUs (AMD EPYC), summing to 88 s."]}}